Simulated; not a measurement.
{"material": "amorphous Ti₀.₇Ga₀.₃O₁.₃₅N₀.₃₄ on 4H-SiC", "family": "amorphous insulators on GaN and silicon carbide", "design": {"channel": "4H-SiC", "host": "Ti", "guest": "Ga", "share": 0.3, "nitrogen": 0.2}, "what": "one periodic stack of amorphous Ti₀.₇Ga₀.₃O₁.₃₅N₀.₃₄ and 4H-SiC(0001), with two interfaces", "formula": "Ga12Ti28C120H24N16O62Si120", "method": "Quenched from the melt with the learned potential PET-MAD, and partly relaxed in r²SCAN with the channel's inner planes held. The barriers use this stack's line-up, HSE06 edges for the channel, and dielectric-dependent PBE0 edges for the vibrating glass. The channel is two mirrored halves, whose backs are capped with hydrogen and face each other across a gap.", "check_against_measurements": {"summary": "Barriers for holes were compared with 18 photoemission values from three groups, mostly of simple oxides on GaN. A change of insulator within one group's values was 0.63 eV off, against 1.03 eV for predicting no change, but among the metal oxides alone it was hardly better than predicting no change. Barriers for electrons failed the same check (1.6 eV off, no better than no change), and oxynitrides, the interface's own dipole and the other properties are unchecked.", "properties": {"barrier for holes": {"bar": "missed, with an error in a change of 0.63 eV, where 0.5 was allowed and predicting no change gives 1.03", "least_change_taken_as_resolved": "0.65 eV"}}, "failed": {"barrier for electrons": "an error in a change of 1.63 eV, against a bar of 0.50 and 1.60 for predicting no change"}}, "known_limit": "Against 12 measured cases on GaN and SiC, ten of this method's conduction edges were within about 0.8 eV, as often high as low. MgO's was about 3 eV too low, and that of an oxide of Al and Ti 1.5 eV too high. So a change in the barrier for electrons between insulators was no better than predicting none.", "caveats": ["By our own rule, a cell is partly crystallised if its cations' strongest Bragg peak is over half a perfect crystal's. Glassy ones have 0.15 to 0.4 of it, and some lie between.", "The hybrid's gaps of these glasses can miss those of real films by about 2 eV either way. Silica's is 9.9 eV against a measured 8.9 (Afanas'ev and Stesmans, 2000), and MgO's barriers on GaN are 2.3 eV for holes and 0.1 for electrons, against a measured 1.2 and 2.8 (Supardan and colleagues, 2019)."], "quench_ps": 13.8, "partly_crystallised": false, "strongest_bragg_peak_of_the_cations": 0.259, "barriers_ev": {"electrons": -0.688, "holes": 1.465}, "r2scan_gap_at_one_k_point_ev": 1.386, "largest_force_left_ev_angstrom": 0.04, "structure_from_learned_potential": {"lattice_angstrom": [[9.228, 5.328, 0.0], [-9.228, 5.328, 0.0], [0.0, 0.0, 45.148]], "sites_fractional": [["Si", 0.9998, 0.504, 0.6066], ["Si", 0.1694, 0.8386, 0.606], ["Si", 0.9948, 0.01, 0.6105], ["Si", 0.1652, 0.3363, 0.6047], ["Si", 0.3295, 0.6659, 0.607], ["Si", 0.3329, 0.1689, 0.6074], ["Si", 0.4971, 0.5009, 0.6065], ["Si", 0.6597, 0.8309, 0.6091], ["Si", 0.5024, 0.0033, 0.606], ["Si", 0.6695, 0.339, 0.6054], ["Si", 0.8385, 0.6736, 0.6084], ["Si", 0.8326, 0.1735, 0.6062], ["C", 0.1657, 0.6698, 0.5926], ["C", 0.3352, 0.0046, 0.5929], ["C", 0.1651, 0.168, 0.5937], ["C", 0.3333, 0.5025, 0.5921], ["C", 0.4967, 0.833, 0.5931], ["C", 0.499, 0.3352, 0.5932], ["C", 0.6679, 0.6683, 0.5945], ["C", 0.8275, 0.0019, 0.5942], ["C", 0.6666, 0.1709, 0.592], ["C", 0.8356, 0.5074, 0.5927], ["C", 0.0011, 0.8422, 0.5945], ["C", 0.9993, 0.3376, 0.5918], ["Si", 0.1665, 0.6671, 0.5511], ["Si", 0.3336, 0.0008, 0.5512], ["Si", 0.1658, 0.1659, 0.5517], ["Si", 0.3335, 0.5007, 0.5508], ["Si", 0.4995, 0.833, 0.5515], ["Si", 0.4995, 0.3334, 0.5513], ["Si", 0.6673, 0.6672, 0.552], ["Si", 0.8322, 0.9999, 0.5521], ["Si", 0.6668, 0.1671, 0.5508], ["Si", 0.8341, 0.5019, 0.5512], ["Si", 0.9998, 0.8353, 0.5521], ["Si", 0.9996, 0.334, 0.5507], ["C", 0.1667, 0.5, 0.5374], ["C", 0.3333, 0.8333, 0.5374], ["C", 0.1667, 1.0, 0.5374], ["C", 0.3333, 0.3333, 0.5374], ["C", 0.5, 0.6667, 0.5374], ["C", 0.5, 0.1667, 0.5374], ["C", 0.6667, 0.5, 0.5374], ["C", 0.8333, 0.8333, 0.5374], ["C", 0.6667, 1.0, 0.5374], ["C", 0.8333, 0.3333, 0.5374], ["C", 0.0, 0.6667, 0.5374], ["C", 0.0, 0.1667, 0.5374], ["Si", 0.1667, 0.5, 0.4954], ["Si", 0.3333, 0.8333, 0.4954], ["Si", 0.1667, 1.0, 0.4954], ["Si", 0.3333, 0.3333, 0.4954], ["Si", 0.5, 0.6667, 0.4954], ["Si", 0.5, 0.1667, 0.4954], ["Si", 0.6667, 0.5, 0.4954], ["Si", 0.8333, 0.8333, 0.4954], ["Si", 0.6667, 1.0, 0.4954], ["Si", 0.8333, 0.3333, 0.4954], ["Si", 0.0, 0.6667, 0.4954], ["Si", 0.0, 0.1667, 0.4954], ["C", 0.1667, 0.6667, 0.4815], ["C", 0.3333, 0.0, 0.4815], ["C", 0.1667, 0.1667, 0.4815], ["C", 0.3333, 0.5, 0.4815], ["C", 0.5, 0.8333, 0.4815], ["C", 0.5, 0.3333, 0.4815], ["C", 0.6667, 0.6667, 0.4815], ["C", 0.8333, 0.0, 0.4815], ["C", 0.6667, 0.1667, 0.4815], ["C", 0.8333, 0.5, 0.4815], ["C", 0.0, 0.8333, 0.4815], ["C", 0.0, 0.3333, 0.4815], ["Si", 0.1667, 0.6667, 0.4397], ["Si", 0.3333, 0.0, 0.4397], ["Si", 0.1667, 0.1667, 0.4397], ["Si", 0.3333, 0.5, 0.4397], ["Si", 0.5, 0.8333, 0.4397], ["Si", 0.5, 0.3333, 0.4397], ["Si", 0.6667, 0.6667, 0.4397], ["Si", 0.8333, 0.0, 0.4397], ["Si", 0.6667, 0.1667, 0.4397], ["Si", 0.8333, 0.5, 0.4397], ["Si", 0.0, 0.8333, 0.4397], ["Si", 0.0, 0.3333, 0.4397], ["C", 1.0, 0.5, 0.4259], ["C", 0.1667, 0.8333, 0.4259], ["C", 0.0, 0.0, 0.4259], ["C", 0.1667, 0.3333, 0.4259], ["C", 0.3333, 0.6667, 0.4259], ["C", 0.3333, 0.1667, 0.4259], ["C", 0.5, 0.5, 0.4259], ["C", 0.6667, 0.8333, 0.4259], ["C", 0.5, 1.0, 0.4259], ["C", 0.6667, 0.3333, 0.4259], ["C", 0.8333, 0.6667, 0.4259], ["C", 0.8333, 0.1667, 0.4259], ["Si", 1.0, 0.5, 0.3839], ["Si", 0.1667, 0.8333, 0.3839], ["Si", 0.0, 0.0, 0.3839], ["Si", 0.1667, 0.3333, 0.3839], ["Si", 0.3333, 0.6667, 0.3839], ["Si", 0.3333, 0.1667, 0.3839], ["Si", 0.5, 0.5, 0.3839], ["Si", 0.6667, 0.8333, 0.3839], ["Si", 0.5, 1.0, 0.3839], ["Si", 0.6667, 0.3333, 0.3839], ["Si", 0.8333, 0.6667, 0.3839], ["Si", 0.8333, 0.1667, 0.3839], ["C", 0.1667, 0.6667, 0.3699], ["C", 0.3333, 0.0, 0.3699], ["C", 0.1667, 0.1667, 0.3699], ["C", 0.3333, 0.5, 0.3699], ["C", 0.5, 0.8333, 0.3699], ["C", 0.5, 0.3333, 0.3699], ["C", 0.6667, 0.6667, 0.3699], ["C", 0.8333, 0.0, 0.3699], ["C", 0.6667, 0.1667, 0.3699], ["C", 0.8333, 0.5, 0.3699], ["C", 0.0, 0.8333, 0.3699], ["C", 0.0, 0.3333, 0.3699], ["H", 0.1667, 0.6667, 0.3462], ["H", 0.3333, 0.0, 0.3462], ["H", 0.1667, 0.1667, 0.3462], ["H", 0.3333, 0.5, 0.3462], ["H", 0.5, 0.8333, 0.3462], ["H", 0.5, 0.3333, 0.3462], ["H", 0.6667, 0.6667, 0.3462], ["H", 0.8333, 0.0, 0.3462], ["H", 0.6667, 0.1667, 0.3462], ["H", 0.8333, 0.5, 0.3462], ["H", 0.0, 0.8333, 0.3462], ["H", 0.0, 0.3333, 0.3462], ["Si", 0.0014, 0.5055, 0.0001], ["Si", 0.1673, 0.8375, 0.0021], ["Si", 0.9994, 0.0013, 0.9998], ["Si", 0.1663, 0.3383, 0.0], ["Si", 0.3329, 0.6696, 0.0011], ["Si", 0.3293, 0.1664, 0.9998], ["Si", 0.5014, 0.5034, 0.9974], ["Si", 0.6657, 0.8437, 0.9969], ["Si", 0.497, 0.0045, 0.0004], ["Si", 0.667, 0.3344, 0.0011], ["Si", 0.8332, 0.6688, 0.9991], ["Si", 0.8377, 0.1734, 0.0012], ["C", 0.1664, 0.67, 0.0147], ["C", 0.3326, 0.0043, 0.0151], ["C", 0.1647, 0.1698, 0.0135], ["C", 0.3354, 0.5024, 0.0136], ["C", 0.4999, 0.8375, 0.0138], ["C", 0.4983, 0.3351, 0.0127], ["C", 0.6661, 0.6729, 0.0114], ["C", 0.8338, 0.0027, 0.0132], ["C", 0.6673, 0.1682, 0.0142], ["C", 0.8333, 0.5024, 0.014], ["C", 0.9986, 0.8353, 0.0144], ["C", 0.0017, 0.3398, 0.0145], ["Si", 0.1665, 0.6671, 0.0561], ["Si", 0.3333, 0.0008, 0.0563], ["Si", 0.1662, 0.1671, 0.0555], ["Si", 0.3342, 0.5003, 0.0554], ["Si", 0.5005, 0.834, 0.0555], ["Si", 0.4994, 0.3338, 0.0552], ["Si", 0.6662, 0.6681, 0.0545], ["Si", 0.8331, 0.9997, 0.0554], ["Si", 0.6668, 0.1667, 0.0559], ["Si", 0.8336, 0.5006, 0.0557], ["Si", 0.9994, 0.8336, 0.0559], ["Si", 0.0005, 0.3347, 0.056], ["C", 0.1667, 0.5, 0.0696], ["C", 0.3333, 0.8333, 0.0696], ["C", 0.1667, 1.0, 0.0696], ["C", 0.3333, 0.3333, 0.0696], ["C", 0.5, 0.6667, 0.0696], ["C", 0.5, 0.1667, 0.0696], ["C", 0.6667, 0.5, 0.0696], ["C", 0.8333, 0.8333, 0.0696], ["C", 0.6667, 1.0, 0.0696], ["C", 0.8333, 0.3333, 0.0696], ["C", 0.0, 0.6667, 0.0696], ["C", 0.0, 0.1667, 0.0696], ["Si", 0.1667, 0.5, 0.1115], ["Si", 0.3333, 0.8333, 0.1115], ["Si", 0.1667, 1.0, 0.1115], ["Si", 0.3333, 0.3333, 0.1115], ["Si", 0.5, 0.6667, 0.1115], ["Si", 0.5, 0.1667, 0.1115], ["Si", 0.6667, 0.5, 0.1115], ["Si", 0.8333, 0.8333, 0.1115], ["Si", 0.6667, 1.0, 0.1115], ["Si", 0.8333, 0.3333, 0.1115], ["Si", 0.0, 0.6667, 0.1115], ["Si", 0.0, 0.1667, 0.1115], ["C", 0.1667, 0.6667, 0.1255], ["C", 0.3333, 0.0, 0.1255], ["C", 0.1667, 0.1667, 0.1255], ["C", 0.3333, 0.5, 0.1255], ["C", 0.5, 0.8333, 0.1255], ["C", 0.5, 0.3333, 0.1255], ["C", 0.6667, 0.6667, 0.1255], ["C", 0.8333, 0.0, 0.1255], ["C", 0.6667, 0.1667, 0.1255], ["C", 0.8333, 0.5, 0.1255], ["C", 0.0, 0.8333, 0.1255], ["C", 0.0, 0.3333, 0.1255], ["Si", 0.1667, 0.6667, 0.1673], ["Si", 0.3333, 0.0, 0.1673], ["Si", 0.1667, 0.1667, 0.1673], ["Si", 0.3333, 0.5, 0.1673], ["Si", 0.5, 0.8333, 0.1673], ["Si", 0.5, 0.3333, 0.1673], ["Si", 0.6667, 0.6667, 0.1673], ["Si", 0.8333, 0.0, 0.1673], ["Si", 0.6667, 0.1667, 0.1673], ["Si", 0.8333, 0.5, 0.1673], ["Si", 0.0, 0.8333, 0.1673], ["Si", 0.0, 0.3333, 0.1673], ["C", 1.0, 0.5, 0.1811], ["C", 0.1667, 0.8333, 0.1811], ["C", 0.0, 0.0, 0.1811], ["C", 0.1667, 0.3333, 0.1811], ["C", 0.3333, 0.6667, 0.1811], ["C", 0.3333, 0.1667, 0.1811], ["C", 0.5, 0.5, 0.1811], ["C", 0.6667, 0.8333, 0.1811], ["C", 0.5, 1.0, 0.1811], ["C", 0.6667, 0.3333, 0.1811], ["C", 0.8333, 0.6667, 0.1811], ["C", 0.8333, 0.1667, 0.1811], ["Si", 1.0, 0.5, 0.2231], ["Si", 0.1667, 0.8333, 0.2231], ["Si", 0.0, 0.0, 0.2231], ["Si", 0.1667, 0.3333, 0.2231], ["Si", 0.3333, 0.6667, 0.2231], ["Si", 0.3333, 0.1667, 0.2231], ["Si", 0.5, 0.5, 0.2231], ["Si", 0.6667, 0.8333, 0.2231], ["Si", 0.5, 1.0, 0.2231], ["Si", 0.6667, 0.3333, 0.2231], ["Si", 0.8333, 0.6667, 0.2231], ["Si", 0.8333, 0.1667, 0.2231], ["C", 0.1667, 0.6667, 0.237], ["C", 0.3333, 0.0, 0.237], ["C", 0.1667, 0.1667, 0.237], ["C", 0.3333, 0.5, 0.237], ["C", 0.5, 0.8333, 0.237], ["C", 0.5, 0.3333, 0.237], ["C", 0.6667, 0.6667, 0.237], ["C", 0.8333, 0.0, 0.237], ["C", 0.6667, 0.1667, 0.237], ["C", 0.8333, 0.5, 0.237], ["C", 0.0, 0.8333, 0.237], ["C", 0.0, 0.3333, 0.237], ["H", 0.1667, 0.6667, 0.2607], ["H", 0.3333, 0.0, 0.2607], ["H", 0.1667, 0.1667, 0.2607], ["H", 0.3333, 0.5, 0.2607], ["H", 0.5, 0.8333, 0.2607], ["H", 0.5, 0.3333, 0.2607], ["H", 0.6667, 0.6667, 0.2607], ["H", 0.8333, 0.0, 0.2607], ["H", 0.6667, 0.1667, 0.2607], ["H", 0.8333, 0.5, 0.2607], ["H", 0.0, 0.8333, 0.2607], ["H", 0.0, 0.3333, 0.2607], ["O", 0.9097, 0.8262, 0.7508], ["Ga", 0.9144, 0.8571, 0.6699], ["Ti", 0.4905, 0.1302, 0.8326], ["Ga", 0.4812, 0.8105, 0.8725], ["N", 0.0399, 0.1151, 0.7141], ["O", 0.1541, 0.6299, 0.6938], ["O", 0.2487, 0.7454, 0.7936], ["O", 0.765, 0.7829, 0.6983], ["O", 0.7351, 0.0404, 0.688], ["O", 0.6597, 0.6739, 0.9082], ["Ti", 0.8139, 0.331, 0.6671], ["Ti", 0.1566, 0.9875, 0.9435], ["Ti", 0.9876, 0.7894, 0.8451], ["O", 0.6804, 0.1261, 0.9168], ["N", 0.9956, 0.3388, 0.6932], ["O", 0.027, 0.6337, 0.7497], ["O", 0.3437, 0.5079, 0.9162], ["O", 0.1588, 0.3409, 0.6407], ["O", 0.4821, 0.4892, 0.6429], ["Ga", 0.5948, 0.6593, 0.6751], ["N", 0.6617, 0.8797, 0.9585], ["O", 0.9651, 0.5174, 0.8006], ["O", 0.5875, 0.667, 0.7526], ["O", 0.3495, 0.1409, 0.8533], ["O", 0.8386, 0.6623, 0.9635], ["Ti", 0.3202, 0.9272, 0.7712], ["O", 0.4129, 0.8709, 0.7456], ["O", 0.0204, 0.3368, 0.756], ["N", 0.9931, 0.9559, 0.8619], ["N", 0.3275, 0.6713, 0.9632], ["N", 0.6322, 0.8108, 0.6465], ["Ga", 0.9362, 0.13, 0.6781], ["O", 0.3055, 0.6397, 0.6429], ["O", 0.2919, 0.9976, 0.9091], ["O", 0.6441, 0.2521, 0.6925], ["Ti", 0.822, 0.1947, 0.7603], ["O", 0.0345, 0.7807, 0.9165], ["N", 0.3314, 0.6347, 0.8533], ["Ti", 0.5065, 0.5035, 0.9199], ["O", 0.8595, 0.6867, 0.6457], ["O", 0.8758, 0.0263, 0.9038], ["N", 0.0812, 0.8663, 0.6905], ["O", 0.9269, 0.3895, 0.857], ["O", 0.0076, 0.997, 0.9629], ["O", 0.8574, 0.1859, 0.965], ["Ti", 0.3365, 0.7373, 0.7164], ["Ga", 0.3601, 0.2048, 0.7412], ["Ga", 0.0688, 0.9583, 0.727], ["O", 0.4524, 0.9389, 0.846], ["O", 0.7888, 0.2046, 0.7995], ["Ga", 0.0285, 0.6752, 0.6692], ["O", 0.6602, 0.8544, 0.863], ["O", 0.4829, 0.4857, 0.8128], ["O", 0.4835, 0.7331, 0.697], ["O", 0.5657, 0.4764, 0.6923], ["O", 0.1626, 0.3532, 0.9639], ["O", 0.871, 0.5139, 0.6961], ["Ti", 0.343, 0.1703, 0.8928], ["O", 0.4045, 0.8271, 0.9072], ["Ti", 0.5527, 0.5067, 0.7721], ["N", 0.2344, 0.009, 0.7503], ["Ti", 0.0352, 0.125, 0.8796], ["Ti", 0.6744, 0.3931, 0.7163], ["N", 0.5483, 0.3532, 0.7487], ["Ti", 0.7772, 0.0499, 0.9369], ["O", 0.181, 0.8423, 0.6423], ["N", 0.0005, 0.5044, 0.6451], ["O", 0.302, 0.1404, 0.9636], ["O", 0.0286, 0.8139, 0.8057], ["O", 0.1662, 0.8498, 0.9657], ["N", 0.7914, 0.6704, 0.8537], ["Ti", 0.8294, 0.3636, 0.8226], ["Ga", 0.7436, 0.8344, 0.7379], ["O", 0.6682, 0.3258, 0.9652], ["Ti", 0.1114, 0.5073, 0.8699], ["Ga", 0.9329, 0.6038, 0.9387], ["Ti", 0.1458, 0.3052, 0.7256], ["O", 0.4582, 0.4467, 0.8687], ["O", 0.4833, 0.0045, 0.9646], ["Ti", 0.2753, 0.9893, 0.6746], ["O", 0.3743, 0.9064, 0.6902], ["N", 0.1305, 0.7282, 0.8602], ["Ga", 0.6197, 0.4911, 0.8435], ["O", 0.6921, 0.3499, 0.6409], ["O", 0.7423, 0.5747, 0.7838], ["Ti", 0.1391, 0.5393, 0.7807], ["N", 0.6432, 0.3261, 0.8349], ["O", 0.2825, 0.3219, 0.7512], ["N", 0.1226, 0.573, 0.9075], ["O", 0.5063, 0.3098, 0.9126], ["Ti", 0.2046, 0.5134, 0.9412], ["O", 0.8004, 0.3394, 0.7402], ["O", 0.4422, 0.0789, 0.7949], ["Ti", 0.9976, 0.4754, 0.7226], ["Ti", 0.1916, 0.7769, 0.9002], ["Ti", 0.6656, 0.2875, 0.927], ["Ti", 0.9294, 0.6906, 0.7753], ["Ti", 0.569, 0.9184, 0.6712], ["O", 0.2784, 0.4057, 0.6912], ["Ti", 0.7808, 0.8114, 0.8806], ["O", 0.1502, 0.3365, 0.8623], ["O", 0.7654, 0.0117, 0.7503], ["O", 0.2226, 0.5657, 0.7407], ["Ti", 0.3309, 0.465, 0.8412], ["O", 0.0154, 0.5176, 0.9634], ["O", 0.8396, 0.2006, 0.6422], ["Ga", 0.4719, 0.8446, 0.9462], ["O", 0.8092, 0.4524, 0.9146], ["O", 0.515, 0.0077, 0.6418], ["N", 0.9811, 0.0249, 0.6482], ["O", 0.177, 0.159, 0.907], ["Ga", 0.2822, 0.7668, 0.8332], ["O", 0.3367, 0.1686, 0.6442], ["O", 0.5071, 0.4984, 0.9609], ["Ti", 0.3919, 0.3411, 0.6742], ["O", 0.3421, 0.1747, 0.6978], ["O", 0.2131, 0.4711, 0.8056], ["Ti", 0.1589, 0.4811, 0.6648]]}, "structure_after_r2scan": {"lattice_angstrom": [[9.228, 5.328, 0.0], [-9.228, 5.328, 0.0], [0.0, 0.0, 45.148]], "sites_fractional": [["Si", 0.9987, 0.4998, 0.6067], ["Si", 0.1685, 0.8345, 0.606], ["Si", 0.9933, 0.0048, 0.6102], ["Si", 0.164, 0.3321, 0.6044], ["Si", 0.3281, 0.6619, 0.6072], ["Si", 0.3318, 0.1649, 0.6075], ["Si", 0.497, 0.498, 0.6072], ["Si", 0.6582, 0.8277, 0.6089], ["Si", 0.5003, 0.9994, 0.6066], ["Si", 0.6679, 0.3352, 0.6055], ["Si", 0.8372, 0.6689, 0.6081], ["Si", 0.8312, 0.1691, 0.6058], ["C", 0.1647, 0.6661, 0.5928], ["C", 0.3341, 0.0012, 0.5931], ["C", 0.1644, 0.1645, 0.5938], ["C", 0.333, 0.4993, 0.5925], ["C", 0.4952, 0.8302, 0.5933], ["C", 0.4982, 0.3324, 0.5937], ["C", 0.6668, 0.665, 0.5946], ["C", 0.8269, 0.9985, 0.5941], ["C", 0.6647, 0.1671, 0.5923], ["C", 0.8342, 0.503, 0.5928], ["C", 0.0003, 0.8381, 0.5946], ["C", 0.9982, 0.3338, 0.5919], ["Si", 0.1663, 0.6663, 0.5511], ["Si", 0.3336, 0.0003, 0.5512], ["Si", 0.1658, 0.1653, 0.5516], ["Si", 0.3337, 0.5002, 0.551], ["Si", 0.4991, 0.8326, 0.5515], ["Si", 0.4993, 0.333, 0.5514], ["Si", 0.6669, 0.6665, 0.552], ["Si", 0.8319, 0.9993, 0.5519], ["Si", 0.6662, 0.1663, 0.5509], ["Si", 0.8339, 0.5011, 0.5512], ["Si", 0.9998, 0.8347, 0.552], ["Si", 0.9994, 0.3336, 0.5507], ["C", 0.1667, 0.5, 0.5374], ["C", 0.3333, 0.8333, 0.5374], ["C", 0.1667, 1.0, 0.5374], ["C", 0.3333, 0.3333, 0.5374], ["C", 0.5, 0.6667, 0.5374], ["C", 0.5, 0.1667, 0.5374], ["C", 0.6667, 0.5, 0.5374], ["C", 0.8333, 0.8333, 0.5374], ["C", 0.6667, 1.0, 0.5374], ["C", 0.8333, 0.3333, 0.5374], ["C", 0.0, 0.6667, 0.5374], ["C", 0.0, 0.1667, 0.5374], ["Si", 0.1667, 0.5, 0.4954], ["Si", 0.3333, 0.8333, 0.4954], ["Si", 0.1667, 1.0, 0.4954], ["Si", 0.3333, 0.3333, 0.4954], ["Si", 0.5, 0.6667, 0.4954], ["Si", 0.5, 0.1667, 0.4954], ["Si", 0.6667, 0.5, 0.4954], ["Si", 0.8333, 0.8333, 0.4954], ["Si", 0.6667, 1.0, 0.4954], ["Si", 0.8333, 0.3333, 0.4954], ["Si", 0.0, 0.6667, 0.4954], ["Si", 0.0, 0.1667, 0.4954], ["C", 0.1667, 0.6667, 0.4815], ["C", 0.3333, 0.0, 0.4815], ["C", 0.1667, 0.1667, 0.4815], ["C", 0.3333, 0.5, 0.4815], ["C", 0.5, 0.8333, 0.4815], ["C", 0.5, 0.3333, 0.4815], ["C", 0.6667, 0.6667, 0.4815], ["C", 0.8333, 0.0, 0.4815], ["C", 0.6667, 0.1667, 0.4815], ["C", 0.8333, 0.5, 0.4815], ["C", 0.0, 0.8333, 0.4815], ["C", 0.0, 0.3333, 0.4815], ["Si", 0.1667, 0.6667, 0.4397], ["Si", 0.3333, 0.0, 0.4397], ["Si", 0.1667, 0.1667, 0.4397], ["Si", 0.3333, 0.5, 0.4397], ["Si", 0.5, 0.8333, 0.4397], ["Si", 0.5, 0.3333, 0.4397], ["Si", 0.6667, 0.6667, 0.4397], ["Si", 0.8333, 0.0, 0.4397], ["Si", 0.6667, 0.1667, 0.4397], ["Si", 0.8333, 0.5, 0.4397], ["Si", 0.0, 0.8333, 0.4397], ["Si", 0.0, 0.3333, 0.4397], ["C", 1.0, 0.5, 0.4259], ["C", 0.1667, 0.8333, 0.4259], ["C", 0.0, 0.0, 0.4259], ["C", 0.1667, 0.3333, 0.4259], ["C", 0.3333, 0.6667, 0.4259], ["C", 0.3333, 0.1667, 0.4259], ["C", 0.5, 0.5, 0.4259], ["C", 0.6667, 0.8333, 0.4259], ["C", 0.5, 1.0, 0.4259], ["C", 0.6667, 0.3333, 0.4259], ["C", 0.8333, 0.6667, 0.4259], ["C", 0.8333, 0.1667, 0.4259], ["Si", 1.0, 0.5, 0.3839], ["Si", 0.1667, 0.8333, 0.3839], ["Si", 0.0, 0.0, 0.3839], ["Si", 0.1667, 0.3333, 0.3839], ["Si", 0.3333, 0.6667, 0.3839], ["Si", 0.3333, 0.1667, 0.3839], ["Si", 0.5, 0.5, 0.3839], ["Si", 0.6667, 0.8333, 0.3839], ["Si", 0.5, 1.0, 0.3839], ["Si", 0.6667, 0.3333, 0.3839], ["Si", 0.8333, 0.6667, 0.3839], ["Si", 0.8333, 0.1667, 0.3839], ["C", 0.1667, 0.6667, 0.3699], ["C", 0.3333, 0.0, 0.3699], ["C", 0.1667, 0.1667, 0.3699], ["C", 0.3333, 0.5, 0.3699], ["C", 0.5, 0.8333, 0.3699], ["C", 0.5, 0.3333, 0.3699], ["C", 0.6667, 0.6667, 0.3699], ["C", 0.8333, 0.0, 0.3699], ["C", 0.6667, 0.1667, 0.3699], ["C", 0.8333, 0.5, 0.3699], ["C", 0.0, 0.8333, 0.3699], ["C", 0.0, 0.3333, 0.3699], ["H", 0.1667, 0.6667, 0.3462], ["H", 0.3333, 0.0, 0.3462], ["H", 0.1667, 0.1667, 0.3462], ["H", 0.3333, 0.5, 0.3462], ["H", 0.5, 0.8333, 0.3462], ["H", 0.5, 0.3333, 0.3462], ["H", 0.6667, 0.6667, 0.3462], ["H", 0.8333, 0.0, 0.3462], ["H", 0.6667, 0.1667, 0.3462], ["H", 0.8333, 0.5, 0.3462], ["H", 0.0, 0.8333, 0.3462], ["H", 0.0, 0.3333, 0.3462], ["Si", 0.003, 0.5016, 1.0], ["Si", 0.1677, 0.8337, 0.0021], ["Si", 0.0008, 0.9979, 0.9996], ["Si", 0.1677, 0.3345, 0.0002], ["Si", 0.3342, 0.6664, 0.0008], ["Si", 0.3309, 0.1631, 0.0004], ["Si", 0.5033, 0.4983, 0.9982], ["Si", 0.6675, 0.8379, 0.9974], ["Si", 0.4992, 0.0011, 0.0001], ["Si", 0.6687, 0.3308, 0.0015], ["Si", 0.8348, 0.6639, 0.999], ["Si", 0.8382, 0.1691, 0.0008], ["C", 0.168, 0.667, 0.0145], ["C", 0.3344, 0.0007, 0.0149], ["C", 0.166, 0.1666, 0.0135], ["C", 0.3369, 0.4994, 0.0135], ["C", 0.5014, 0.8344, 0.0136], ["C", 0.4998, 0.3312, 0.0131], ["C", 0.668, 0.6686, 0.0116], ["C", 0.8352, 0.9996, 0.0131], ["C", 0.6686, 0.1647, 0.0142], ["C", 0.8348, 0.499, 0.0141], ["C", 0.9993, 0.832, 0.0142], ["C", 0.0025, 0.3355, 0.0142], ["Si", 0.1667, 0.6666, 0.056], ["Si", 0.3336, 0.0002, 0.0562], ["Si", 0.1662, 0.1665, 0.0556], ["Si", 0.3344, 0.4999, 0.0555], ["Si", 0.5005, 0.8334, 0.0555], ["Si", 0.4994, 0.3329, 0.0555], ["Si", 0.6666, 0.6674, 0.0547], ["Si", 0.8333, 0.9992, 0.0554], ["Si", 0.667, 0.1659, 0.0559], ["Si", 0.834, 0.4999, 0.0557], ["Si", 0.9993, 0.833, 0.0558], ["Si", 0.0003, 0.3339, 0.0558], ["C", 0.1667, 0.5, 0.0696], ["C", 0.3333, 0.8333, 0.0696], ["C", 0.1667, 1.0, 0.0696], ["C", 0.3333, 0.3333, 0.0696], ["C", 0.5, 0.6667, 0.0696], ["C", 0.5, 0.1667, 0.0696], ["C", 0.6667, 0.5, 0.0696], ["C", 0.8333, 0.8333, 0.0696], ["C", 0.6667, 1.0, 0.0696], ["C", 0.8333, 0.3333, 0.0696], ["C", 0.0, 0.6667, 0.0696], ["C", 0.0, 0.1667, 0.0696], ["Si", 0.1667, 0.5, 0.1115], ["Si", 0.3333, 0.8333, 0.1115], ["Si", 0.1667, 1.0, 0.1115], ["Si", 0.3333, 0.3333, 0.1115], ["Si", 0.5, 0.6667, 0.1115], ["Si", 0.5, 0.1667, 0.1115], ["Si", 0.6667, 0.5, 0.1115], ["Si", 0.8333, 0.8333, 0.1115], ["Si", 0.6667, 1.0, 0.1115], ["Si", 0.8333, 0.3333, 0.1115], ["Si", 0.0, 0.6667, 0.1115], ["Si", 0.0, 0.1667, 0.1115], ["C", 0.1667, 0.6667, 0.1255], ["C", 0.3333, 0.0, 0.1255], ["C", 0.1667, 0.1667, 0.1255], ["C", 0.3333, 0.5, 0.1255], ["C", 0.5, 0.8333, 0.1255], ["C", 0.5, 0.3333, 0.1255], ["C", 0.6667, 0.6667, 0.1255], ["C", 0.8333, 0.0, 0.1255], ["C", 0.6667, 0.1667, 0.1255], ["C", 0.8333, 0.5, 0.1255], ["C", 0.0, 0.8333, 0.1255], ["C", 0.0, 0.3333, 0.1255], ["Si", 0.1667, 0.6667, 0.1673], ["Si", 0.3333, 0.0, 0.1673], ["Si", 0.1667, 0.1667, 0.1673], ["Si", 0.3333, 0.5, 0.1673], ["Si", 0.5, 0.8333, 0.1673], ["Si", 0.5, 0.3333, 0.1673], ["Si", 0.6667, 0.6667, 0.1673], ["Si", 0.8333, 0.0, 0.1673], ["Si", 0.6667, 0.1667, 0.1673], ["Si", 0.8333, 0.5, 0.1673], ["Si", 0.0, 0.8333, 0.1673], ["Si", 0.0, 0.3333, 0.1673], ["C", 1.0, 0.5, 0.1811], ["C", 0.1667, 0.8333, 0.1811], ["C", 0.0, 0.0, 0.1811], ["C", 0.1667, 0.3333, 0.1811], ["C", 0.3333, 0.6667, 0.1811], ["C", 0.3333, 0.1667, 0.1811], ["C", 0.5, 0.5, 0.1811], ["C", 0.6667, 0.8333, 0.1811], ["C", 0.5, 1.0, 0.1811], ["C", 0.6667, 0.3333, 0.1811], ["C", 0.8333, 0.6667, 0.1811], ["C", 0.8333, 0.1667, 0.1811], ["Si", 1.0, 0.5, 0.2231], ["Si", 0.1667, 0.8333, 0.2231], ["Si", 0.0, 0.0, 0.2231], ["Si", 0.1667, 0.3333, 0.2231], ["Si", 0.3333, 0.6667, 0.2231], ["Si", 0.3333, 0.1667, 0.2231], ["Si", 0.5, 0.5, 0.2231], ["Si", 0.6667, 0.8333, 0.2231], ["Si", 0.5, 1.0, 0.2231], ["Si", 0.6667, 0.3333, 0.2231], ["Si", 0.8333, 0.6667, 0.2231], ["Si", 0.8333, 0.1667, 0.2231], ["C", 0.1667, 0.6667, 0.237], ["C", 0.3333, 0.0, 0.237], ["C", 0.1667, 0.1667, 0.237], ["C", 0.3333, 0.5, 0.237], ["C", 0.5, 0.8333, 0.237], ["C", 0.5, 0.3333, 0.237], ["C", 0.6667, 0.6667, 0.237], ["C", 0.8333, 0.0, 0.237], ["C", 0.6667, 0.1667, 0.237], ["C", 0.8333, 0.5, 0.237], ["C", 0.0, 0.8333, 0.237], ["C", 0.0, 0.3333, 0.237], ["H", 0.1667, 0.6667, 0.2607], ["H", 0.3333, 0.0, 0.2607], ["H", 0.1667, 0.1667, 0.2607], ["H", 0.3333, 0.5, 0.2607], ["H", 0.5, 0.8333, 0.2607], ["H", 0.5, 0.3333, 0.2607], ["H", 0.6667, 0.6667, 0.2607], ["H", 0.8333, 0.0, 0.2607], ["H", 0.6667, 0.1667, 0.2607], ["H", 0.8333, 0.5, 0.2607], ["H", 0.0, 0.8333, 0.2607], ["H", 0.0, 0.3333, 0.2607], ["O", 0.9035, 0.8113, 0.7495], ["Ga", 0.9134, 0.8447, 0.6689], ["Ti", 0.4969, 0.0913, 0.8321], ["Ga", 0.4902, 0.7758, 0.8734], ["N", 0.0359, 0.0986, 0.7135], ["O", 0.1507, 0.6138, 0.695], ["O", 0.2543, 0.6972, 0.7946], ["O", 0.7593, 0.7593, 0.6968], ["O", 0.7325, 0.0247, 0.6883], ["O", 0.6815, 0.638, 0.909], ["Ti", 0.8121, 0.3235, 0.6658], ["Ti", 0.1643, 0.9865, 0.9438], ["Ti", 0.0023, 0.7598, 0.8427], ["O", 0.6884, 0.0957, 0.9165], ["N", 0.9944, 0.3239, 0.6934], ["O", 0.0297, 0.6206, 0.7509], ["O", 0.363, 0.4949, 0.9159], ["O", 0.1542, 0.3334, 0.6405], ["O", 0.4864, 0.4866, 0.6442], ["Ga", 0.5903, 0.646, 0.6733], ["N", 0.6667, 0.8676, 0.9585], ["O", 0.9794, 0.4675, 0.8029], ["O", 0.5903, 0.6362, 0.7533], ["O", 0.3624, 0.1035, 0.8546], ["O", 0.8394, 0.6539, 0.9634], ["Ti", 0.2778, 0.8814, 0.774], ["O", 0.3818, 0.837, 0.7477], ["O", 0.0186, 0.3029, 0.7566], ["N", 0.0081, 0.9228, 0.8611], ["N", 0.3341, 0.6669, 0.9626], ["N", 0.6274, 0.8036, 0.6463], ["Ga", 0.9335, 0.1174, 0.6781], ["O", 0.303, 0.6318, 0.6433], ["O", 0.2951, 0.9717, 0.9109], ["O", 0.6462, 0.2312, 0.6925], ["Ti", 0.8209, 0.1647, 0.7597], ["O", 0.0324, 0.7453, 0.9148], ["N", 0.3409, 0.6004, 0.854], ["Ti", 0.5182, 0.4769, 0.9213], ["O", 0.8564, 0.6761, 0.6453], ["O", 0.8878, 0.9972, 0.9027], ["N", 0.0781, 0.8506, 0.6899], ["O", 0.9349, 0.3392, 0.8586], ["O", 0.0086, 0.9934, 0.9625], ["O", 0.8544, 0.1749, 0.9644], ["Ti", 0.3301, 0.7162, 0.7172], ["Ga", 0.3597, 0.176, 0.7422], ["Ga", 0.0647, 0.944, 0.7256], ["O", 0.4676, 0.9051, 0.8456], ["O", 0.7857, 0.1613, 0.7996], ["Ga", 0.0256, 0.6609, 0.6703], ["O", 0.6689, 0.8122, 0.8651], ["O", 0.4972, 0.4542, 0.8138], ["O", 0.4848, 0.7197, 0.6982], ["O", 0.5655, 0.4501, 0.6934], ["O", 0.1683, 0.3461, 0.9639], ["O", 0.8681, 0.4955, 0.6974], ["Ti", 0.355, 0.1431, 0.8932], ["O", 0.4107, 0.8054, 0.9065], ["Ti", 0.5648, 0.4803, 0.7734], ["N", 0.2205, 0.9831, 0.751], ["Ti", 0.0437, 0.0931, 0.8784], ["Ti", 0.6749, 0.3683, 0.7169], ["N", 0.548, 0.3234, 0.7501], ["Ti", 0.7932, 0.0314, 0.937], ["O", 0.1821, 0.8335, 0.6423], ["N", 0.9986, 0.4959, 0.6457], ["O", 0.3048, 0.1368, 0.9639], ["O", 0.0615, 0.7934, 0.8027], ["O", 0.1662, 0.8459, 0.9656], ["N", 0.8085, 0.6389, 0.8524], ["Ti", 0.8388, 0.3184, 0.8238], ["Ga", 0.7302, 0.8055, 0.7359], ["O", 0.6709, 0.3207, 0.9656], ["Ti", 0.1193, 0.4779, 0.8691], ["Ga", 0.9245, 0.5824, 0.9393], ["Ti", 0.1505, 0.2869, 0.7256], ["O", 0.47, 0.4113, 0.8693], ["O", 0.4915, 0.0008, 0.9639], ["Ti", 0.2782, 0.9736, 0.6741], ["O", 0.3698, 0.8869, 0.6913], ["N", 0.1395, 0.6967, 0.8593], ["Ga", 0.632, 0.4552, 0.844], ["O", 0.6881, 0.3438, 0.6414], ["O", 0.7555, 0.5484, 0.7838], ["Ti", 0.1481, 0.4979, 0.7822], ["N", 0.6521, 0.289, 0.8348], ["O", 0.2785, 0.2912, 0.7512], ["N", 0.1329, 0.5457, 0.9063], ["O", 0.5148, 0.2799, 0.9144], ["Ti", 0.2242, 0.5046, 0.9404], ["O", 0.8023, 0.3145, 0.7408], ["O", 0.4143, 0.0292, 0.7967], ["Ti", 0.9967, 0.4499, 0.7232], ["Ti", 0.193, 0.7483, 0.8999], ["Ti", 0.6746, 0.2581, 0.9293], ["Ti", 0.9333, 0.6839, 0.7724], ["Ti", 0.5657, 0.9068, 0.6714], ["O", 0.2796, 0.3891, 0.691], ["Ti", 0.7969, 0.7759, 0.8812], ["O", 0.1633, 0.3013, 0.862], ["O", 0.752, 0.9802, 0.7492], ["O", 0.2127, 0.5311, 0.7401], ["Ti", 0.341, 0.4303, 0.8417], ["O", 0.0175, 0.5104, 0.9635], ["O", 0.8342, 0.1915, 0.6421], ["Ga", 0.481, 0.8408, 0.9455], ["O", 0.814, 0.4217, 0.9156], ["O", 0.5068, 0.9984, 0.6429], ["N", 0.9777, 0.0144, 0.6482], ["O", 0.185, 0.1324, 0.9066], ["Ga", 0.2968, 0.7337, 0.8331], ["O", 0.3358, 0.1606, 0.6445], ["O", 0.5118, 0.4861, 0.9618], ["Ti", 0.3955, 0.3237, 0.6753], ["O", 0.3425, 0.1523, 0.6986], ["O", 0.2292, 0.4298, 0.8058], ["Ti", 0.1604, 0.4718, 0.6646]]}, "definitions": "The barrier for holes is the channel's valence edge less the insulator's, and that for electrons is the insulator's conduction edge less the channel's. By our own rule, the glass's valence edge passes over one filled level for every 20 anions, which in oxides usually puts it 0.2 to 0.7 eV under the highest, and with nitrogen can put it further. Its conduction edge passes over up to as many empty levels that are spread over fewer than ten atoms.", "run_times": ["r²SCAN and HSE06 on the channel's crystal (8 atoms): 8 s on 16 vCPUs (Intel Xeon).", "melt, quench and vibrations of the glass with PET-MAD, 6 runs (110 atoms): 1,100 to 2,588 s each on 4 vCPUs (AMD EPYC, Intel Xeon).", "r²SCAN relaxation of the glass in the DFT code, 6 runs (110 atoms): 147 to 599 s each on 16 vCPUs (Intel Xeon).", "levels of the glass in the DFT code, once with HSE06 and twice with dielectric-dependent PBE0, 6 runs (110 atoms): 507 to 855 s each on 16 vCPUs (Intel Xeon).", "melt and quench of the insulator on the channel with PET-MAD, 10 runs (286 atoms): 1,445 to 2,382 s each on 16 vCPUs (AMD EPYC).", "r²SCAN relaxation of the stack in the DFT code, 10 runs (382 atoms): 236 to 511 s each on 16 vCPUs (Intel Xeon)."]}